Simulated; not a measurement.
{"formula": "ScCo2Si4", "space_group": "Pnma", "property": "orbital make-up of the electronic states", "method": {"name": "r²SCAN, with Löwdin's projections of the states", "program": "our DFT code", "known_error": "In our tests on 61 crystals, our DFT code and VASP agreed within 0.05 eV on a centre and 1 point on a share nine times in ten, but another choice of orbitals often changes a share by 10 to 60% of itself, and typically moves a centre by 0.1 eV, or by 0.3 for an early metal's d and 0.7 for a metal's p."}, "notes": ["Our DFT code projects the states on free atoms' orbitals, made orthogonal by Löwdin's method, and our own script averages over energy, so counts and shares are approximate.", "A shell's centre is the mean energy of the middle 80% of its filled states, over all its element's atoms, and its marks are the means around their 10% and 90% points. Its count includes its share of the bonds, so a formally empty shell has one too.", "Energies are from the Fermi level, and states are counted down to −12 eV, or −17 for Sc 3d and Si 3p. A shell may have gaps between its marks, so its centre is a mean and needn't be a level. Weight in a distant band can pull a mark far out, and the centre too.", "Densities of states are of both spins, and are converged to about 5%, except beside narrow peaks and in dips. Those at the Fermi level are averaged over about 0.1 eV, so beside a steep edge they take in its tail.", "The rest of the states lies in shells that aren't named, such as most elements' outer s, or in no orbital, as between the atoms. Most metals' empty p shells aren't projected on, so their neighbours' counts and shares take in part of that weight.", "The d shell of Sc is wide enough to take in part of the neighbours' states, so its weight in the filled states and at the Fermi level can be too high.", "The remaining notes are on the crystal's structure and ground state.", "r²SCAN puts the magnetic metals Cr, Fe and Co too low in energy beside many of their compounds, so one that has been made can seem unstable, most of all where that element is among its competing phases."], "structure": {"cell": {"a": 15.551, "b": 3.8, "c": 6.135}, "sites": [["Sc", "4c", 0.1416, 0.25, 0.0026], ["Co", "4c", 0.2131, 0.25, 0.4734], ["Co", "4c", 0.4657, 0.25, 0.2492], ["Si", "4c", 0.065, 0.25, 0.5316], ["Si", "4c", 0.3001, 0.25, 0.7734], ["Si", "4c", 0.3184, 0.25, 0.1807], ["Si", "4c", 0.4705, 0.25, 0.6276]], "relaxed_in": "r²SCAN", "starting_structure": "a calculated one from the Alexandria database"}, "values": {"filled_shells": {"Sc 3d": {"electrons_per_atom": 2.2, "centre_eV": -2.9, "lower_mark_eV": -8.0, "upper_mark_eV": -0.6}, "Co 3d": {"electrons_per_atom": 8.1, "centre_eV": -2.31, "lower_mark_eV": -4.6, "upper_mark_eV": -1.1}, "Si 3p": {"electrons_per_atom": 2.8, "centre_eV": -4.52, "lower_mark_eV": -9.2, "upper_mark_eV": -1.2}}, "states_at_the_fermi_level_per_eV_per_atom": 0.24, "mean_states_per_eV_per_atom_in_ranges_from_the_fermi_level": {"−1.5 to 0 eV": 0.58, "−0.3 to 0 eV": 0.26, "0 to 0.3 eV": 0.21, "0 to 1.5 eV": 0.29}, "shares_at_the_fermi_level_percent": {"Co 3d": 34, "Si 3p": 32, "Sc 3d": 20, "the rest": 14}, "states_at_the_fermi_level_per_eV_per_atom_of_its_element": {"Sc 3d": 0.34, "Co 3d": 0.29, "Si 3p": 0.14}}, "ground_state": {"method": "r²SCAN", "program": "our DFT code", "energy_above_hull_meV_per_atom": 27, "magnetic_order": "none"}, "notes_on_the_results": {"notes": ["Within 1.5 eV of the Fermi level the density of states, per eV and atom and averaged over about 0.1 eV, is highest (1.06) at the lower end of that range. Within 1.5 eV of the Fermi level it is lowest (0.067) at +0.80 eV."]}, "run_times": {"this_property": ["Our DFT code, r²SCAN single point with density of states (28 atoms, 162 k-points, 935-point k-mesh for the density of states): 79 s on 16 vCPUs (AMD EPYC)."]}}